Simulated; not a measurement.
{"formula": "SrCu6Ga4", "space_group": "P-6m2", "property": "orbital make-up of the electronic states", "method": {"name": "r²SCAN, with Löwdin's projections of the states", "program": "our DFT code", "known_error": "In our tests on 61 crystals, our DFT code and VASP agreed within 0.05 eV on a centre and 1 point on a share nine times in ten, but another choice of orbitals often changes a share by 10 to 60% of itself, and typically moves a centre by 0.1 eV, or by 0.3 for an early metal's d and 0.7 for a metal's p."}, "notes": ["Our DFT code projects the states on free atoms' orbitals, made orthogonal by Löwdin's method, and our own script averages over energy, so counts and shares are approximate.", "A shell's centre is the mean energy of the middle 80% of its filled states, over all its element's atoms, and its marks are the means around their 10% and 90% points. Its count includes its share of the bonds, so a formally empty shell has one too.", "Energies are from the Fermi level, and states are counted down to −12 eV, or −17 for Ga 4s and Ga 4p. A shell may have gaps between its marks, so its centre is a mean and needn't be a level. Weight in a distant band can pull a mark far out, and the centre too.", "Densities of states are of both spins, and are converged to about 5%, except beside narrow peaks and in dips. Those at the Fermi level are averaged over about 0.1 eV, so beside a steep edge they take in its tail.", "The rest of the states lies in shells that aren't named, such as most elements' outer s, or in no orbital, as between the atoms. Most metals' empty p shells aren't projected on, so their neighbours' counts and shares take in part of that weight.", "The empty d shell of Sr is projected on for the shares, and not for the counts.", "The d shell of Sr is wide enough to take in part of the neighbours' states, so its weight at the Fermi level can be too high."], "values": {"filled_shells": {"Cu 3d": {"electrons_per_atom": 9.7, "centre_eV": -3.27, "lower_mark_eV": -4.3, "upper_mark_eV": -2.4}, "Ga 4s": {"electrons_per_atom": 1.4, "centre_eV": -6.5, "lower_mark_eV": -9.6, "upper_mark_eV": -1.6}, "Ga 4p": {"electrons_per_atom": 2.7, "centre_eV": -3.18, "lower_mark_eV": -7.1, "upper_mark_eV": -0.5}}, "states_at_the_fermi_level_per_eV_per_atom": 0.36, "mean_states_per_eV_per_atom_in_ranges_from_the_fermi_level": {"−1.5 to 0 eV": 0.39, "−0.3 to 0 eV": 0.38, "0 to 0.3 eV": 0.33, "0 to 1.5 eV": 0.28}, "shares_at_the_fermi_level_percent": {"Ga 4p": 46, "Cu 3d": 18, "Sr 4d": 17, "Ga 4s": 6, "the rest": 14}, "states_at_the_fermi_level_per_eV_per_atom_of_its_element": {"Sr 4d": 0.66, "Cu 3d": 0.12, "Ga 4s": 0.057, "Ga 4p": 0.46}}, "structure": {"cell": {"a": 6.914, "c": 4.089}, "sites": [["Sr", "1a", 0, 0, 0], ["Cu", "3j", 0.5407, 0.4593, 0], ["Cu", "3k", 0.2119, 0.7881, 0.5], ["Ga", "1c", "1/3", "2/3", 0], ["Ga", "3k", 0.7999, 0.2001, 0.5]], "relaxed_in": "r²SCAN", "starting_structure": "a calculated one from the Alexandria database"}, "ground_state": {"method": "r²SCAN", "program": "our DFT code", "energy_above_hull_meV_per_atom": 86, "magnetic_order": "none"}, "notes_on_the_results": {"notes": ["Within 1.5 eV of the Fermi level the density of states, per eV and atom and averaged over about 0.1 eV, is highest (0.44) at the lower end of that range. Within 1.5 eV of the Fermi level it is lowest (0.22) at +1.00 eV."]}, "run_times": {"this_property": ["Our DFT code, r²SCAN single point with density of states, 2 runs (11 atoms, 324 k-points, 1,936-point k-mesh for the density of states): 17 to 61 s each on 16 vCPUs.", "Of these, the runs added for the analysis of the shells (methods run: r²SCAN) used 4.5 vCPU-minutes.", "Of these, the runs added for the analysis of the Fermi level (methods run: r²SCAN) used 16 vCPU-minutes.", "A calculation may also rest on runs that weren't added for it."]}}